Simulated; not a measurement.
{"series": "Ni in place of Ga at the dislocations of GaP", "what_changes": "the dislocation", "about": "These values are gathered from the members' own records, and the series may have further members that aren't given here. A pair of members is compared in the methods that have both. The methods disagree on it if two put it in opposite orders, each by more than any stated margin, and it's otherwise too close to tell if one is within that margin. Signs are counted likewise. A percentage is null where the mean size is within the margin. Agreement between methods doesn't show that they're right.", "quantities": [{"quantity": "the binding energy at the best place found, with the Fermi level at mid-gap unless a note says otherwise, in eV (positive for attraction)", "methods_and_checks": ["Plane-wave PAW DFT, on periodic arrays of dislocations 1 to 4 nm apart. r²SCAN relaxed the structures, and the other methods are single points. This kind of calculation missed its small check against measurements. In Si, r²SCAN binds neutral O 44% and neutral B 90% more strongly than measured, and neutral Au 53% more weakly, though measurements average over sites. A weaker check of sites, mostly against images of nitride alloys, passed with 9 of 10: in eight cases in GaN, AlN and diamond (four from one experiment) r²SCAN puts the solute on the observed side of the core, as its size alone would, and in GaN it picks the dislocation that gathers more Al, but not the one that gathers more Mg. Binding energies in other hosts, and the charge levels, are unchecked."], "members": [{"member": "90° Shockley partial (Ga core; double period)", "note": "Its charge is 0 at the core and −1 in the perfect crystal. Its record lists doubts.", "r²SCAN": 0.52, "HSE06": 0.57, "dielectric-dependent r²SCAN hybrid": 0.47}, {"member": "90° Shockley partial (P core; double period)", "note": "Its charge is −2 at the core and −1 in the perfect crystal. In r²SCAN the clean cell would itself take up charge at that Fermi level, so the neutral line isn't the true reference there. Its record lists other doubts."}, {"member": "30° Shockley partial (Ga core)", "note": "Its charge is 0 at the core and −1 in the perfect crystal.", "r²SCAN": 0.4, "HSE06": 0.43, "dielectric-dependent r²SCAN hybrid": 0.32}, {"member": "30° Shockley partial (P core)", "note": "Its charge is −1 at the core and −1 in the perfect crystal. The main value in HSE06 and the dielectric-dependent r²SCAN hybrid is for another structure at the core, which was relaxed with 2 μB, while r²SCAN's has 0. Its record lists other doubts.", "r²SCAN": 0.79, "HSE06": 0.69, "dielectric-dependent r²SCAN hybrid": 0.66}, {"member": "perfect 60° dislocation (Ga core)", "note": "Its charge is 0 at the core and −1 in the perfect crystal.", "r²SCAN": 0.46, "HSE06": 0.55, "dielectric-dependent r²SCAN hybrid": 0.37}, {"member": "perfect 60° dislocation (P core)", "note": "Its charge is +1 at the core and −1 in the perfect crystal. Its record lists doubts.", "r²SCAN": 0.56, "HSE06": 0.54, "dielectric-dependent r²SCAN hybrid": 0.4}, {"member": "Lomer edge dislocation (P core)", "note": "Its charge is −1 at the core and −1 in the perfect crystal. Its record lists other doubts."}, {"member": "perfect screw dislocation (glide set)", "note": "Its charge is −1 at the core and −1 in the perfect crystal. The main value in HSE06 and the dielectric-dependent r²SCAN hybrid is for another structure at the core, which was relaxed with 2 μB, while r²SCAN's has 0.", "r²SCAN": 0.66, "HSE06": 0.59, "dielectric-dependent r²SCAN hybrid": 0.55}]}]}